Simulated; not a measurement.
{"formula": "PtSbAs", "space_group": "P2_13", "property": "dielectric response", "method": {"name": "r²SCAN perturbation theory, at 0 K", "program": "dft"}, "notes": ["The indices and the reflectance, at normal incidence, hold well below the gap and above the vibrations, and the polarisability is by Clausius and Mossotti's relation.", "Tensors have x along a and y in the plane of a and b, and a Born tensor is that of the atom at its site's listed position, with a row for each direction of the field.", "The listed frequencies are harmonic, at Γ and transverse, with each degenerate set given once. Stability away from Γ wasn't calculated.", "The static permittivity is for a cell that keeps its shape, so it leaves out any part from a piezoelectric strain.", "The values leave out spin–orbit coupling."], "caution": "Some of these results are doubtful; see the notes after them.", "values": {"static_permittivity": 33.1, "electronic_permittivity": 28.0, "ionic_permittivity": 5.18, "refractive_index": 5.29, "principal_refractive_indices": [5.287, 5.287, 5.287], "birefringence": 0.0, "reflectance_below_the_gap": 0.465, "electronic_polarisability_Å3_per_formula_unit": 13.2, "static_permittivity_tensor": [[33.1, 0, 0], [0, 33.1, 0], [0, 0, 33.1]], "electronic_permittivity_tensor": [[28.0, 0, 0], [0, 28.0, 0], [0, 0, 28.0]], "born_charges_e": [{"site": "Pt", "mean": -4.14, "tensor": [[-4.14, -1.14, -0.29], [-0.29, -4.14, -1.14], [-1.14, -0.29, -4.14]]}, {"site": "Sb", "mean": 2.79, "tensor": [[2.79, 0.23, 0.16], [0.16, 2.79, 0.23], [0.23, 0.16, 2.79]]}, {"site": "As", "mean": 1.34, "tensor": [[1.34, 0.46, 0.12], [0.12, 1.34, 0.46], [0.46, 0.12, 1.34]]}], "infrared_active_frequencies_cm-1": [93, 133, 148, 175, 194, 216, 220, 245], "permittivity_that_each_adds": [0.69, 0.0, 1.97, 0.68, 0.73, 0.97, 0.12, 0.02], "other_optical_frequencies_cm-1": [89, 102, 146, 167, 210, 231], "highest_polar_longitudinal_frequency_cm-1": 245}, "structure": {"cell": {"a": 6.26}, "sites": [["Pt", "4a", 0.0088, 0.0088, 0.0088], ["Sb", "4a", 0.3801, 0.3801, 0.3801], ["As", "4a", 0.621, 0.621, 0.621]], "relaxed_in": "r²SCAN", "starting_structure": "a guess, made by putting other elements into another crystal's structure, and relaxing or resizing it with learned potentials"}, "ground_state": {"method": "r²SCAN", "program": "dft", "energy_above_hull_meV_per_atom": 19, "magnetic_order": "none"}, "notes_on_the_results": {"notes": ["The k-mesh may be coarse for the vibrations. It wasn't refined further, since a small error in their forces would change the static permittivity by under 4%.", "The least direct gap is only 0.63 eV in r²SCAN, whose gaps are usually too narrow, so the electronic permittivity and the figures that grow with it may be too large. In our tests r²SCAN's ε∞ was 7% above measurement in GaAs, but 29% in Cu₂O, whose band edge has d states.", "Of the 5.18 that the ions add to the mean permittivity, 1.97 comes from the vibration at 148 cm⁻¹ (kinetic energy 50% Pt, 38% Sb and 12% As), 0.97 from that at 216 cm⁻¹ (64% As, 25% Pt and 11% Sb) and 0.73 from that at 194 cm⁻¹ (65% Sb and 30% Pt). The lowest vibration that adds 0.1 or more is at 93 cm⁻¹ (51% Pt, 33% Sb and 16% As), and adds 0.69. The polar vibrations' mean frequency, weighted by what each adds and taken over inverse squares, is 148 cm⁻¹.", "The lowest optical vibration's kinetic energy is 45% Sb, 35% Pt and 20% As, and the highest one's 71% As and 29% Sb.", "With so narrow a gap the electronic permittivity can be far off.", "The remaining notes are on the crystal's structure and ground state.", "Without spin–orbit coupling, a narrow gap in r²SCAN of a compound of Sb, Te, Hg or Tl can be too wide as well as too narrow."], "on_the_method": {"known_error": "In our tests against measurements, in r²SCAN, electronic permittivities over 5, in transition metals' compounds, were typically 16% too high (12 crystals), and static ones from 20 to 40 were 16% off (20, mostly measured at room temperature)."}}, "run_times": {"this_property": ["r²SCAN DFPT Γ-point phonons, permittivity and Born charges with their ground state (12 atoms, 250 k-points, 1,458-point k-mesh for the density and further k-points of its own for the field's response): 2.4 min on 16 vCPUs (AMD EPYC)."]}}